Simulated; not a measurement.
{"formula": "Ag2HgSnTe2Se2", "space_group": "C2", "property": "piezoelectric response", "method": {"name": "r²SCAN+rVV10, from the Berry phases and stresses of strained cells, the Born charges and the vibrations at Γ, at 0 K, with the response to a field in r²SCAN", "program": "dft", "known_error": "In our tests of r²SCAN on three crystals like wurtzite, d₃₃ was 2 to 20% from the measured one, and a soft crystal's coefficients, or those whose electrons' and atoms' parts largely cancel, can be much further off."}, "notes": ["The coefficients are the independent ones of one domain, in Voigt's notation, with x along a and y in the plane of a and b. e is for a held strain, and d for a free crystal.", "The values leave out spin–orbit coupling.", "The remaining notes are on the crystal's structure and ground state.", "r²SCAN+rVV10 puts Cu's and Ag's filled d levels too high, so such a compound's gap is typically 0.6 to 1.1 eV too narrow, and can close.", "With spin–orbit coupling a gap in r²SCAN+rVV10 is usually too narrow, so it needn't be nearer the real one than the gap without."], "caution": "Some of these results are doubtful; see the notes after them.", "values": {"largest_longitudinal_e_C_per_m2": null, "largest_longitudinal_d_pC_per_N": null, "largest_shear_d_pC_per_N": null, "size_of_hydrostatic_d_pC_per_N": null, "largest_longitudinal_g_mV_m_per_N": null, "largest_thickness_coupling_k2_percent": null, "largest_shear_thickness_coupling_k2_percent": null, "largest_clamped_film_e31f_C_per_m2": null, "largest_harvesting_figure_GPa": null, "e_C_per_m2": null, "d_pC_per_N": null}, "structure": {"cell": {"a": 13.912, "b": 6.209, "c": 6.188, "beta": 115.49}, "sites": [["Ag", "4c", 0.248, 0, 0.2865], ["Hg", "2a", 0, 0.5561, 0], ["Sn", "2b", 0, 0.0571, 0.5], ["Te", "4c", 0.1367, 0.7865, 0.861], ["Se", "4c", 0.1193, 0.2726, 0.3583]], "relaxed_in": "r²SCAN+rVV10", "starting_structure": "a calculated one from the Open Quantum Materials Database"}, "ground_state": {"method": "r²SCAN+rVV10", "program": "dft", "energy_above_hull_meV_per_atom": 39, "magnetic_order": "none"}, "notes_on_the_results": {"notes": ["The numbers that follow are only as calculated, and are too unsure to count as results. In r²SCAN+rVV10 the least direct gap is only 0.12 eV, which is too small for us to rely on the response to a field.", "Piezoelectric stress coefficients, with x along a and y in the plane of a and b: e₁₄ = −0.14, e₁₆ = 0.27, e₂₁ = −0.05, e₂₂ = −0.18, e₂₃ = −0.42, e₂₅ = −0.14, e₃₄ = 0.11 and e₃₆ = −0.11 C/m². Strain coefficients, for a free crystal, as calculated but too unsure to count: d₁₄ = −8.2, d₁₆ = 14.6, d₂₁ = 2.1, d₂₂ = 1.2, d₂₃ = −8.5, d₂₅ = −6.8, d₃₄ = 6.5 and d₃₆ = −5.9 pC/N.", "Elastic constants, with the atoms free and no field: C₁₁ = 47.8, C₁₂ = 30.1, C₁₃ = 24.6, C₂₂ = 46.3, C₂₃ = 34.0, C₃₃ = 55.1, C₄₄ = 17.3, C₅₅ = 11.0, C₆₆ = 18.2, C₁₅ = −3.9, C₂₅ = 1.1, C₃₅ = 6.7 and C₄₆ = −0.1 GPa.", "The longitudinal e is largest in size along (x, y, z) = (−0.78, 0.51, 0.35), at +0.22 C/m². Of that, −0.68 comes from the electrons with the atoms held, and +0.90 from the atoms' shifts.", "A plate's most nearly longitudinal thickness vibration has a coupling k² of up to 0.6%, with the plate's normal along (x, y, z) = (−0.81, 0.45, 0.37). Along it, the static permittivity with the cell held is 17.6, and the stiffness against stretching is 56 GPa. A shear thickness vibration's k² is up to 3.9%, with the normal along (x, y, z) = (−0.89, 0.00, 0.45). Its motion is along (x, y, z) = (0.00, 1.00, 0.00), with an e of 0.34 C/m² in size and a stiffness at zero field of 18.1 GPa. The static permittivity along that normal is 17.1.", "In a film that its substrate holds in the plane, the transverse coefficient e₃₁,f, which is the charge on its faces for a stretch in the plane, is up to 0.45 C/m² in size, with the film's normal along (x, y, z) = (−0.68, 0.62, 0.39). With that normal, e₃₁,f is −0.45 C/m² for a stretch along (x, y, z) = (−0.13, −0.62, 0.77), against −0.33 for one across that. Of the −0.45, +0.46 comes from the electrons with the atoms held, and −0.91 from the atoms' shifts. The harvesting figure e₃₁,f²/ε is up to 1.2 GPa, with the normal along (x, y, z) = (−0.70, 0.61, 0.37), where e₃₁,f is 0.44 C/m² in size and the film's relative permittivity is 18.3.", "In size, the largest longitudinal d is 8.4 pC/N, along (x, y, z) = (−0.73, 0.60, 0.33). The largest voltage coefficient g of a plate with electrodes on its faces, which is d over the free crystal's permittivity, both along its normal, is 51.2 mV m/N, along (x, y, z) = (−0.76, 0.57, 0.31). The largest shear coefficient of any cut is 18.6 pC/N in size, with the field along (x, y, z) = (−0.87, 0.00, 0.50), and the shear in a plane that contains the field. The hydrostatic coefficient is too unsure to count as a result, since a small error in the forces would change it by more than a quarter. The least principal strain coefficient for a field along the polar axis is too unsure to count as a result, since a small error in the forces would change it by more than a quarter. The smaller entries of d are as uncertain, though the largest is firm.", "Those oversensitive figures came out as follows: the hydrostatic coefficient 5.2 pC/N and the least principal strain coefficient −3.0 pC/N.", "The electrons' and the atoms' parts largely cancel, so e and the figures that follow from it are rough.", "The remaining notes are on the crystal's structure and ground state.", "The crystal's relaxation moved far from the starting structure."]}, "run_times": {"this_property": ["r²SCAN+rVV10 finite-difference Γ-point phonons with their ground state, 2 runs (8 atoms): 3.1 min (144 k-points) and 13 min (640 k-points) on 16 vCPUs (AMD EPYC).", "r²SCAN DFPT permittivity and Born charges with their ground state (8 atoms, 144 k-points, 648-point k-mesh for the density and further k-points of its own for the field's response): 2.3 min on 16 vCPUs (AMD EPYC).", "r²SCAN+rVV10 single point with Berry-phase polarisation, 9 runs (8 atoms, 8×8×8 k-mesh): 92 s to 4.3 min each on 16 vCPUs, summing to 20 min.", "Together these used 10 vCPU-hours."]}}